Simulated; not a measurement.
{"formula": "NaAg7Cl12", "space_group": "Im-3", "property": "relaxed structure and formation energy", "method": {"name": "r²SCAN", "program": "dft", "known_error": "On oxides and halides in our tests, it missed measured formation enthalpies by 0.07 eV per atom and volumes by 1% on average. Its competing phases and elements may have used any of our builds. Put on one zero, their energies agreed within 0.13 meV per atom in nine of ten, but about one magnetic run in fifty ended in another state."}, "notes": ["A learned potential took the relaxation's first steps, and DFT finished it. No distortion of lower symmetry was looked for, except any that an order of spins or orbitals brings, so the crystal may be unstable against one.", "The hull is built from a list of measured and predicted phases of these elements, in the same method. Most of those were relaxed by a learned potential and then loosely by DFT, which in a few left the potential's cell as it was.", "In our tests the cohesive energies of 22 transition metals missed by 0.4 eV per atom on average, and a compound carries its elements' errors in proportion.", "The states at the Fermi level are averaged over about 0.1 eV.", "A label such as Ag1 counts that element's sites, in the structure's order.", "The formation energy is relative to bcc Na, fcc Ag and Cl₂ molecules.", "Our list of phases has no other structure of this formula, so none was compared.", "Without a U, r²SCAN can turn an insulating oxide or halide with moments into a metal.", "r²SCAN can give a metal moments that are too large, or that the real one lacks, and can choose the wrong order."], "structure": {"cell": {"a": 9.793}, "sites": [["Na", "2a", 0, 0, 0], ["Ag", "6b", 0, 0.5, 0.5], ["Ag", "8c", 0.25, 0.25, 0.25], ["Cl", "24g", 0, 0.1752, 0.3112]], "relaxed_in": "r²SCAN", "before_relaxation": {"source": "a calculated one from the Alexandria database", "space_group": "Im-3", "cell": {"a": 9.876}, "sites": [["Na", "2a", 0, 0, 0], ["Ag", "6b", 0, 0.5, 0.5], ["Ag", "8c", 0.25, 0.25, 0.25], ["Cl", "24g", 0, 0.1749, 0.3095]]}}, "values": {"formation_energy_eV_per_atom": -0.715, "energy_above_hull_meV_per_atom": 30, "cohesive_energy_eV_per_atom": 2.55, "band_gap_eV": 0.0, "states_at_fermi_level_per_eV_per_atom": 0.52, "unenhanced_sommerfeld_coefficient_mJ_per_K2_per_mol_of_atoms": 1.23, "density_g_per_cm3": 4.26, "volume_Å3_per_atom": 23.48, "magnetic_order": "ferromagnetic", "kind_of_order_is_decided_in_this_method": true, "net_moment_μB_per_formula_unit": 2.74, "dimensions_of_bonding": 3, "is_polar": false, "nearest_neighbours_Å": {"Ag–Cl": 2.52, "Na–Cl": 3.5}, "neighbours": {"Na": "12 Cl at 3.50 Å [NaCl₁₂ icosahedron]", "Ag1": "4 Cl at 2.52 Å [AgCl₄ square, angles 86 to 94°]", "Ag2": "6 Cl at 2.62 Å [AgCl₆ octahedron]", "Cl": "3 Ag (1 at 2.52 and 2 at 2.62 Å) and 1 Na at 3.50 Å"}, "lowest_mixture_of_other_formulas": [{"formula": "Ag3Cl5", "space_group": "C2/m", "share_of_atoms": 0.667, "formation_energy_eV_per_atom": -0.584, "structure_is_by_analogy": true}, {"formula": "Ag3Cl4", "space_group": "P-1", "share_of_atoms": 0.233, "formation_energy_eV_per_atom": -0.626, "structure_is_by_analogy": true}, {"formula": "NaCl", "space_group": "Fm-3m", "share_of_atoms": 0.1, "formation_energy_eV_per_atom": -2.098, "structure_is_from": "the Materials Project"}], "energy_above_that_mixture_meV_per_atom": 30}, "notes_on_the_results": {"notes": ["Through its 12 Cl, Na shares faces with 8 Ag, and edges with 6 Ag. Through its 4 Cl, Ag1 shares edges with 2 Na, and corners with 8 Ag (Ag–Cl–Ag 111°). Through its 6 Cl, Ag2 shares faces with 2 Na, and corners with 12 Ag (Ag–Cl–Ag 111 to 138°).", "The relaxed crystal is itself among the listed phases, one from Alexandria.", "In its magnetic order, a distortion strains the crystal by up to 2.5% and shifts atoms by up to 0.08 Å, which is averaged out in the structure that is given. Before that averaging, 1/3 of Ag1 has 4 Cl at 2.48 Å, 1/3 has 4 Cl at 2.49 Å and 1/3 has 4 Cl at 2.59 Å."]}, "run_times": {"relaxation_and_ground_state": ["The learned potential PET-MAD, first guess at the structure, which DFT may not use (20 atoms): 10 s on 4 vCPUs (AMD EPYC).", "r²SCAN single point, 4 runs (20 atoms): from 11 s (4×4×4 k-mesh, light settings) to 35 s (4×4×4 k-mesh, spin-polarised, light settings) on 4 vCPUs (Intel Xeon), summing to 1.7 min.", "r²SCAN single point, 10 runs (spin-polarised, light settings): from 8 s to 36 s (both of those: 20 atoms, 4×4×4 k-mesh) on 16 vCPUs, summing to 2.7 min.", "r²SCAN relaxation, 4 runs (20 atoms, spin-polarised): from 19 s (6×6×6 k-mesh, 2 steps) to 5.3 min (6×6×6 k-mesh, 10 steps) on 16 vCPUs, summing to 7.6 min.", "r²SCAN single point with band energies, 2 runs (20 atoms, 6×6×6 k-mesh, spin-polarised): 68 s (bands at 8 k-points) and 1.9 min (bands at 107 k-points) on 16 vCPUs (Intel Xeon).", "Together these used 3.7 vCPU-hours."]}}